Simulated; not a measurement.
{"material": "amorphous SiO₂/largely crystalline HfO₂ with an oxide layer of 50% In and 50% Li", "family": "dipole layers between amorphous silica and largely crystalline hafnia", "design": {"dopant": "Li", "codopant": "In", "share": 50}, "added_cations_1e14_per_cm2": {"In": 3.63, "Li": 3.63}, "method": "Learned potentials made this structure. NEP89 quenched the two films, and PET-MAD relaxed them, and then, with every mass set to 25 u, melted the middle of the stack at 5000 K, held it at 3200 K for 4.5 ps, cooled it to 1400 K in 9 ps and then to 100 K, and relaxed it. r²SCAN at 500 eV (PAW, Γ point, dipole correction) then relaxed it for up to 12 steps, towards 0.12 eV/Å. Atoms tagged 0 stayed where the potentials put them, and those tagged 2 moved as one body. The undoped stacks' and crystalline oxides' values were calculated beforehand in the DFT code, with the same PAW files. A threshold shift is the vacuum step of a blank, which is the same stack with a layer of HfO₂, less this stack's.", "check_against_measurements": "This method missed its check: for six elements, differences between mean shifts were 0.32 V off, where 0.25 was allowed and predicting no change gives 0.44. That supports a large change's direction, and not its size. The other quantities are unchecked. No measured shift was compared for In. No measured shift was compared for Li.", "limits": "There is no silicon channel, gate metal or fixed charge, and the layer was put at the interface by hand. The potentials have no explicit long-range electrostatics. PET-MAD's energies favour large dipoles more than r²SCAN's do, so it probably exaggerates differences between layers. The slab's free faces can set its gap. The melt's height is fixed by an assumed volume for each oxide, which the added thickness mostly repeats.", "note": "This is one small glass. Its step scatters from glass to glass by 0.6 to 1.2 V, depending on the layer, so only the mean of many is a prediction. A state's shares are as the DFT code divides it among the atoms, and another division would give other shares.", "zero_of_the_shifts": "The blank only adds HfO₂ to HfO₂, which should shift nothing, yet its vacuum step lies 0.26 ± 0.05 V from that of the stack with no layer, for an unknown cause. So the zero of these shifts is unsure by about that much, and those from the blank were mostly more negative than the measured ones.", "threshold_shift_of_all_cells_V": {"mean": -0.662, "standard_error": 0.074, "cells": 127, "mean_from_the_stack_with_no_layer": -0.394}, "r2SCAN": {"vacuum_step_hafnia_less_silica_eV": -0.956, "slab_gap_eV": 3.695, "highest_filled_state_shares": {"O": 0.95, "Si": 0.0, "Hf": 0.04, "Li": 0.0, "In": 0.0}, "lowest_empty_state_shares": {"O": 0.56, "Si": 0.02, "Hf": 0.1, "Li": 0.01, "In": 0.3}, "threshold_shift_V": -0.215, "largest_force_left_eV_per_angstrom": 0.113, "dopants": {"In": {"effective_coordination_number": 5.13, "oxygen_bond_angstrom": 2.136, "share_of_its_oxygens_on_Si": 0.39, "share_of_its_oxygens_on_Hf": 0.72}, "Li": {"effective_coordination_number": 3.42, "oxygen_bond_angstrom": 1.98, "share_of_its_oxygens_on_Si": 0.6, "share_of_its_oxygens_on_Hf": 0.67}}, "Si_O_Si_bridges": 42, "oxygens_on_one_Si": 13, "O_O_bonds": 0}, "structure_from_the_learned_potentials": {"cell_angstrom": [10.5, 10.5, 28.0], "elements": "O O O O O Si Si O O O O O O O Si O O Si O O O Si Si Si Si O O Si O O O Si O Si O O O O O O O Si O O O Si O Si O O Si Si O O Si O Si O O Si Si O O O Si O Si O O Si O Si Hf Hf Hf Hf Hf O O O O Hf O O Hf O Hf Hf Hf O O O O Hf O Hf O O O O O O O O O O O O O O O Hf Hf O Hf O Hf O O O Hf O Hf O O O O Hf O Hf O Hf Hf Hf O O O O O O O O O Hf Li Li O O In Li In In O O O Li O In O O", "tags": "1110111100111110000111101000101100000110110110000100000100101100011000012121212121222121221112221112222122112112122122121111221111112122122122111111111111111111", "positions_angstrom": [[5.008, 10.438, 11.187], [2.722, 9.616, 10.645], [2.287, 4.486, 9.991], [6.349, 4.383, 5.774], [6.968, 8.997, 9.285], [4.015, 9.132, 11.683], [1.72, 3.787, 11.383], [4.547, 7.703, 10.976], [3.03, 7.819, 6.126], [0.044, 4.913, 8.504], [0.072, 0.3, 10.001], [6.199, 2.267, 12.291], [7.912, 9.987, 11.801], [5.699, 5.408, 11.787], [7.215, 1.422, 15.618], [4.617, 9.996, 6.294], [5.6, 1.878, 5.78], [1.66, 4.864, 8.56], [2.139, 3.711, 7.528], [0.226, 4.349, 11.655], [7.204, 7.646, 11.533], [4.887, 1.465, 11.725], [2.625, 9.799, 9.058], [7.954, 4.515, 6.038], [5.889, 6.792, 10.94], [3.749, 8.804, 8.475], [10.024, 2.492, 7.459], [2.183, 3.877, 5.907], [4.516, 2.389, 10.332], [4.959, 3.397, 7.853], [8.288, 7.752, 14.206], [9.365, 3.466, 11.48], [3.728, 3.622, 5.477], [8.817, 10.15, 6.174], [9.662, 0.844, 5.442], [1.021, 2.878, 5.312], [1.15, 9.013, 8.472], [3.808, 1.374, 12.915], [6.326, 6.506, 9.383], [2.187, 6.271, 7.965], [1.554, 2.184, 11.146], [1.544, 9.537, 13.661], [5.723, 0.973, 8.252], [9.364, 8.56, 9.984], [2.019, 2.85, 14.858], [6.803, 7.678, 8.325], [1.872, 5.429, 5.499], [10.202, 9.527, 8.956], [5.679, 7.827, 7.156], [2.824, 4.326, 12.387], [5.149, 3.364, 6.225], [10.038, 2.383, 5.832], [9.385, 9.998, 7.675], [8.171, 4.303, 7.653], [5.798, 0.552, 6.67], [3.13, 0.886, 8.618], [9.48, 3.697, 8.401], [8.848, 3.365, 5.292], [5.711, 1.551, 16.289], [4.233, 8.568, 6.961], [7.891, 8.893, 10.629], [9.024, 3.309, 9.898], [7.244, 10.468, 6.291], [8.555, 5.945, 5.521], [9.135, 7.288, 6.241], [9.62, 1.903, 11.949], [4.481, 1.92, 8.751], [8.223, 7.359, 7.6], [0.26, 7.228, 6.418], [1.817, 6.752, 6.454], [8.934, 8.699, 5.439], [0.429, 1.024, 11.414], [0.924, 1.367, 22.272], [1.609, 2.829, 16.8], [3.519, 3.117, 21.187], [9.891, 8.166, 18.473], [8.767, 6.617, 21.164], [8.972, 7.979, 16.778], [2.402, 4.866, 20.892], [10.324, 5.606, 14.741], [7.648, 4.868, 20.879], [2.341, 10.103, 17.122], [4.89, 3.121, 22.661], [7.332, 10.111, 22.697], [6.184, 1.366, 22.283], [9.095, 10.008, 19.013], [3.52, 6.619, 21.184], [7.429, 7.035, 15.979], [8.765, 10.117, 21.163], [2.076, 3.115, 22.708], [3.831, 8.752, 16.861], [1.275, 3.822, 18.643], [4.782, 3.83, 14.381], [6.184, 4.867, 22.281], [10.134, 3.117, 22.639], [0.928, 4.864, 22.274], [7.617, 2.795, 14.785], [3.412, 10.289, 18.945], [8.316, 4.127, 12.464], [4.929, 1.373, 20.702], [4.93, 8.367, 20.7], [7.333, 6.617, 22.695], [2.075, 6.617, 22.701], [2.714, 6.69, 15.018], [7.648, 8.366, 20.876], [10.176, 1.37, 20.682], [8.867, 3.104, 19.064], [8.275, 1.199, 16.808], [10.177, 8.371, 20.684], [8.369, 5.213, 17.012], [2.348, 10.138, 15.007], [6.186, 8.364, 22.279], [7.051, 9.044, 13.532], [7.332, 3.118, 22.697], [0.928, 8.368, 22.272], [2.947, 4.455, 16.703], [3.517, 10.12, 21.184], [4.888, 10.12, 22.656], [5.949, 10.14, 18.508], [2.074, 10.118, 22.705], [8.935, 4.345, 15.324], [6.279, 7.072, 17.758], [4.793, 1.217, 18.413], [3.948, 3.128, 19.03], [10.135, 6.618, 22.638], [4.888, 6.619, 22.66], [0.939, 8.793, 17.357], [3.008, 4.86, 18.587], [0.511, 8.435, 14.192], [6.423, 4.123, 13.273], [10.164, 3.4, 16.687], [9.942, 4.808, 18.447], [8.766, 3.118, 21.164], [9.488, 1.331, 18.327], [2.401, 1.369, 20.889], [10.177, 4.865, 20.686], [5.091, 8.895, 13.063], [2.404, 8.371, 20.891], [4.927, 4.872, 20.701], [0.822, 1.066, 17.584], [10.132, 10.123, 22.638], [7.648, 1.366, 20.886], [3.651, 6.71, 19.051], [5.002, 8.353, 18.476], [4.2, 4.418, 10.911], [9.828, 7.064, 13.51], [7.279, 0.307, 14.44], [0.809, 0.096, 12.68], [4.016, 1.899, 14.861], [7.87, 1.237, 12.637], [2.881, 4.745, 14.429], [4.026, 8.26, 14.771], [2.786, 8.804, 12.883], [3.301, 1.468, 16.896], [7.221, 5.38, 14.698], [7.124, 5.695, 18.714], [8.87, 6.503, 19.137], [0.779, 7.145, 15.843], [6.043, 8.275, 15.282], [0.637, 6.322, 17.82]]}, "structure_after_r2SCAN": {"cell_angstrom": [10.5, 10.5, 28.0], "elements": "O O O O O Si Si O O O O O O O Si O O Si O O O Si Si Si Si O O Si O O O Si O Si O O O O O O O Si O O O Si O Si O O Si Si O O Si O Si O O Si Si O O O Si O Si O O Si O Si Hf Hf Hf Hf Hf O O O O Hf O O Hf O Hf Hf Hf O O O O Hf O Hf O O O O O O O O O O O O O O O Hf Hf O Hf O Hf O O O Hf O Hf O O O O Hf O Hf O Hf Hf Hf O O O O O O O O O Hf Li Li O O In Li In In O O O Li O In O O", "tags": "1110111100111110000111101000101100000110110110000100000100101100011000012121212121222121221112221112222122112112122122121111221111112122122122111111111111111111", "positions_angstrom": [[5.06, 10.413, 10.958], [2.724, 9.688, 10.596], [2.321, 4.463, 9.954], [6.349, 4.383, 5.774], [6.971, 9.007, 9.249], [4.036, 9.164, 11.586], [1.776, 3.728, 11.328], [4.556, 7.696, 10.936], [3.03, 7.819, 6.126], [0.044, 4.913, 8.504], [0.044, 0.312, 9.957], [6.248, 2.217, 12.141], [7.933, 9.992, 11.724], [5.708, 5.378, 11.702], [7.194, 1.358, 15.485], [4.617, 9.996, 6.294], [5.6, 1.878, 5.78], [1.66, 4.864, 8.56], [2.139, 3.711, 7.528], [0.293, 4.307, 11.621], [7.19, 7.644, 11.474], [4.941, 1.408, 11.577], [2.62, 9.823, 9.01], [7.954, 4.515, 6.038], [5.88, 6.777, 10.89], [3.749, 8.804, 8.475], [10.024, 2.492, 7.459], [2.183, 3.877, 5.907], [4.501, 2.396, 10.267], [4.959, 3.397, 7.853], [8.374, 7.709, 14.037], [9.429, 3.432, 11.476], [3.728, 3.622, 5.477], [8.817, 10.15, 6.174], [9.662, 0.844, 5.442], [1.021, 2.878, 5.312], [1.15, 9.013, 8.472], [3.86, 1.248, 12.753], [6.328, 6.489, 9.343], [2.187, 6.271, 7.965], [1.587, 2.135, 11.065], [1.574, 9.426, 13.52], [5.723, 0.973, 8.252], [9.374, 8.532, 9.96], [2.016, 2.722, 14.61], [6.803, 7.678, 8.325], [1.872, 5.429, 5.499], [10.202, 9.527, 8.956], [5.679, 7.827, 7.156], [2.92, 4.245, 12.29], [5.149, 3.364, 6.225], [10.038, 2.383, 5.832], [9.385, 9.998, 7.675], [8.171, 4.303, 7.653], [5.798, 0.552, 6.67], [3.112, 0.899, 8.531], [9.48, 3.697, 8.401], [8.848, 3.365, 5.292], [5.691, 1.508, 16.128], [4.233, 8.568, 6.961], [7.901, 8.89, 10.579], [9.034, 3.304, 9.903], [7.244, 10.468, 6.291], [8.555, 5.945, 5.521], [9.135, 7.288, 6.241], [9.676, 1.876, 11.945], [4.465, 1.92, 8.704], [8.223, 7.359, 7.6], [0.26, 7.228, 6.418], [1.817, 6.752, 6.454], [8.934, 8.699, 5.439], [0.459, 0.992, 11.37], [0.93, 1.301, 22.0], [1.575, 2.657, 16.552], [3.524, 3.051, 20.915], [9.932, 8.131, 18.274], [8.773, 6.551, 20.891], [9.218, 7.767, 16.499], [2.408, 4.8, 20.619], [10.437, 5.492, 14.524], [7.653, 4.802, 20.607], [2.371, 9.985, 16.936], [4.895, 3.055, 22.388], [7.337, 10.045, 22.425], [6.189, 1.3, 22.011], [9.105, 9.925, 18.739], [3.525, 6.553, 20.912], [7.544, 6.917, 15.769], [8.771, 10.051, 20.89], [2.082, 3.049, 22.436], [3.914, 8.698, 16.629], [1.179, 3.548, 18.402], [4.794, 3.735, 14.26], [6.19, 4.801, 22.008], [10.139, 3.051, 22.366], [0.934, 4.798, 22.002], [7.589, 2.704, 14.629], [3.406, 10.215, 18.723], [8.422, 4.074, 12.526], [4.934, 1.307, 20.429], [4.935, 8.301, 20.428], [7.338, 6.551, 22.422], [2.08, 6.551, 22.428], [2.761, 6.607, 14.893], [7.654, 8.3, 20.604], [10.182, 1.304, 20.41], [8.831, 3.045, 18.802], [8.243, 1.115, 16.668], [10.182, 8.305, 20.412], [8.453, 5.126, 16.716], [2.38, 10.057, 14.833], [6.191, 8.298, 22.006], [7.079, 8.98, 13.42], [7.338, 3.052, 22.424], [0.934, 8.302, 21.999], [2.88, 4.305, 16.466], [3.523, 10.054, 20.911], [4.894, 10.054, 22.383], [5.922, 10.097, 18.279], [2.079, 10.052, 22.432], [8.998, 4.23, 14.992], [6.415, 7.069, 17.554], [4.773, 1.197, 18.199], [3.838, 3.088, 18.777], [10.14, 6.552, 22.366], [4.894, 6.553, 22.388], [1.089, 8.574, 17.284], [2.783, 4.866, 18.31], [0.552, 8.327, 14.056], [6.396, 4.051, 13.161], [10.134, 3.235, 16.378], [9.933, 4.682, 18.166], [8.771, 3.052, 20.892], [9.523, 1.273, 18.11], [2.406, 1.303, 20.616], [10.182, 4.799, 20.414], [5.08, 9.067, 12.97], [2.409, 8.305, 20.618], [4.932, 4.806, 20.429], [0.784, 0.871, 17.275], [10.138, 10.057, 22.365], [7.653, 1.3, 20.613], [3.672, 6.626, 18.771], [5.06, 8.285, 18.242], [4.225, 4.381, 10.803], [9.914, 6.999, 13.328], [7.278, 0.219, 14.34], [0.828, 0.009, 12.579], [4.0, 1.789, 14.682], [7.88, 1.191, 12.585], [2.868, 4.662, 14.314], [4.048, 8.172, 14.585], [2.789, 8.679, 12.721], [3.286, 1.358, 16.689], [7.251, 5.307, 14.508], [7.139, 5.599, 18.461], [8.939, 6.43, 18.853], [0.814, 7.021, 15.7], [6.071, 8.035, 15.011], [0.898, 6.031, 17.689]]}, "run_times": ["melt and quench of 2 cells with the learned potential PET-MAD, 64 runs (160 atoms): 4,083 to 8,524 s each on 4 vCPUs (AMD EPYC).", "r²SCAN relaxation, 127 runs (160 atoms): 105 to 904 s each on 16 vCPUs (AMD EPYC, Intel Xeon).", "HSE06 single point, 4 runs (160 atoms): 442 to 1,433 s each on 16 vCPUs (AMD EPYC, Intel Xeon)."]}